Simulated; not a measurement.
{"property": "capture of carriers at a defect's level", "host": "4H-SiC", "formula": "SiC", "space_group": "P6_3mc", "defect": "Mo on a site of Si", "symbol": "Mo_Si", "level": "(+2/+1)", "lies_on": "the quasi-cubic site of Si", "series": ["Capture at the levels of Mo_Si in 4H-SiC", "Capture at the (+2/+1) level of Mo_Si in 4H-SiC, alone and with a neighbouring defect", "Capture at the (+2/+1) level of defects on a site of Si in 4H-SiC", "Capture at the (+2/+1) level of Mo on a group-IV site, in several hosts"], "method": "Every value is calculated by DFT, and not measured, in our plane-wave PAW DFT code. Each is under its method's name: the screened hybrid HSE06; DD-r²SCAN, which is r²SCAN with a share of 1/ε∞ = 0.151 of unscreened exact exchange; the middle-range hybrid HISS; or plain r²SCAN, whose gap is too narrow. The cell has 160 sites, on r²SCAN's lattice, with a shifted 2×2×2 k-mesh and smooth cutoffs centred on 390 eV (HSE06 and HISS) and 450 eV (DD-r²SCAN and r²SCAN). Each charge's start came from a search of many sites, shapes and spins in r²SCAN and HSE06. HSE06 relaxed those starts. To find two states that a downhill path joins, one charge's structure is then given the other charge and relaxed. Each method relaxed both states at those spins, and followed each along the line through the minima, with closed shells kept unpolarised. Lower electronic states were searched for at both minima's structures, and not at the other points. The points take a looser SCF tolerance than the default, which moved a test's energy by under 0.2 meV. Where the carrier leaves its orbital on the defect, the difference of the two curves is extended as a straight line. Levels have Kumagai and Oba's correction (Phys. Rev. B 89, 195205), and count from that method's own band edges. The ions beyond the cell are added, as a second vibration that a point charge displaces, to the relaxation energies, Huang–Rhys factors, light, barriers and cross-sections. Cross-sections follow Alkauskas, Yan and Van de Walle (Phys. Rev. B 90, 075202), on each method's anharmonic curves. All take HSE06's electron–phonon coupling with the bands within 26 meV of the edge, uncorrected for the cell's charge, and a point charge's Sommerfeld factor at HSE06's harmonic mean mass. That analysis is by our own code. There is no spin–orbit coupling, dispersion term, vibrational entropy or narrowing of the gap by vibrations.", "lab_check": {"result": "This kind missed most of the marks that were set before it was compared with measurements. Only its levels passed. The figures are HSE06's, mostly for Si, Ge and GaN, and no gate oxide or silicon nitride was checked.", "levels": "Passed in HSE06 and DD-r²SCAN, and missed in the other two. 55 of 57 were found, and missed by 0.13 eV on average (10% of the gap), and by up to 0.67. DD-r²SCAN's missed by 0.13, HISS's by 0.18 and r²SCAN's by 0.28. Differences within a host missed by 0.14 eV, which is 90% of their mean size, though those over 0.2 eV had the right sign in 93% of pairs. The only three in oxides (Ga₂O₃ and ZnO) were all about 0.4 eV too shallow (34 to 71% of their depth). HSE06's gaps of GaN and AlN are 8% too narrow, and the other hybrids' 5 to 16% too wide. Oxides' gaps may be further off.", "relaxation_energies": "Missed. 20 were too large by 0.17 eV on average (53% of the measured mean), as an offset and not a factor, and the other hybrids' were larger still. In GaN about 0.07 eV of that comes from how the measured ones are defined. Changes within a host were good to 28%, and those over 0.1 eV had the right sign in 96% of pairs. Ten phonon energies were 37% too low, largely as they leave out the ions beyond the cell.", "light": "Missed. All 16 energies were too low, by 0.45 eV on average (17%; DD-r²SCAN's missed by 12% and HISS's by 11%) and by up to 1.3 in ZnO, though changes over 0.2 eV within a host all had the right sign. Ten widths in GaN were within 11% on average, but their order was unreliable.", "cross_sections": "Missed badly. 30 of 44 got a value. The 16 that release under three times their relaxation energy were off by a median factor of 10, and by up to 10⁵. The other 14 were off by a median factor of about 6,000, and by up to 10¹⁰ or more, nearly all too low, as were all 7 at attractive centres.", "barriers": "Missed. The cross-sections' own had a value for only 11, which missed by 0.02 eV on average, or as much as their size. Of the 16 classical barriers on the curves, 8 were under 0.1 eV, and the rest were 0.12 to 2.3 eV. So a high barrier or a small cross-section here doesn't show that the real capture is slow."}, "known_error": "A random sample, of 69 levels of 25 defects, was repeated in HSE06 in a cell about twice as large, at one k-point. In gaps over 2 eV the levels moved by 0.3% of the gap on average, the relaxation energies by 1.5% of their mean and the barriers by 5% of theirs. In narrower gaps those were 1.3%, 7% and 27%, the last mostly in a few cases. Cross-sections typically moved under twofold, but at worst by over 10⁵ (in Ge). By the later, fuller set of those repeats, about one in nine distances between the minima, and one in seven Huang–Rhys factors, moved by 10% or more. Searching 26 crossings in all coordinates changed their barriers by about 20% of their mean, and lowered 5 by over 0.1 eV. In a small cell, VASP's HSE06 repeated 172 sums of the two relaxation energies to 0.3% of their mean in the wider gaps, and to 0.5% in the narrower. In one more it ended in another electronic state, and was 55% higher. A barrier that rests on an extended curve is rough. Searching 47 defects again, with three times the random moves, found a state that was over 0.1 eV lower at 5 of their 154 stable charges (3%), all in oxides.", "definitions": "Q is the mass-weighted distance along the straight line from the higher charge's minimum (x = 0) to the lower's (x = 1). A charge's relaxation energy is its energy at the other's structure above its own minimum. Its phonon energy is from the cell's curvature along Q about that minimum, and its Huang–Rhys factor counts the phonons in its relaxation. A barrier on the curves is the least classical energy at which the two states meet, with the carrier at its band's edge. Tunnelling or a crossing off the line can make a real activation energy far lower, and a repulsive centre's field adds to it. Marcus's is (released − λ)²/4λ, for the mean relaxation energy λ, where the two are within twofold. A capture is inverted if it releases more than the final charge's relaxation energy. Light's energies are vertical ones, between the level and that band's edge. They're given where they lie in the gap and both charges keep the carrier on the defect, and don't show that it glows. A width is at half height, for a Gaussian. It takes one vibration along the line for all those in the cell, and so is narrower than they would give wherever soft and stiff ones both take part. A cross-section is for direct capture by many phonons alone, into one final structure, and is the coefficient over √(3kT/m), with the density-of-states mass. It leaves out capture through excited or hydrogen-like states, other vibrations, Auger capture and light, so a real one can be far larger. The carrier is taken to be in its band, though many oxides trap holes by themselves. A host's atom between the sites, with an empty site beside it, has sometimes just swung aside by about 1 Å, with its bonds whole. A small v is a vacancy.", "band_gap_eV": {"HSE06": 3.14, "DD-r²SCAN": 3.5, "HISS": 3.68, "r²SCAN": 2.61}, "level_above_valence_band_eV": {"HSE06": 0.55, "DD-r²SCAN": 0.64, "HISS": 0.58, "r²SCAN": 0.32}, "distance_between_the_minima_u½Å": {"HSE06": 0.6, "DD-r²SCAN": 0.6, "HISS": 0.63, "r²SCAN": 0.58}, "longest_move_of_an_atom_Å": {"HSE06": 0.05, "DD-r²SCAN": 0.05, "HISS": 0.05, "r²SCAN": 0.05}, "part_of_each_relaxation_energy_from_ions_beyond_the_cell_eV": 0.09, "states": [{"charge": 2, "net_spin_μB": 0, "structure_in_HSE06": "One Mo lies on a 4-fold site of Si, with 4 C at 1.94 to 1.95 Å.", "relaxation_energy_eV": {"HSE06": 0.33, "DD-r²SCAN": 0.34, "HISS": 0.37, "r²SCAN": 0.3}, "phonon_energy_meV": {"HSE06": 75, "DD-r²SCAN": 76, "HISS": 78, "r²SCAN": 73}, "Huang_Rhys_factor": {"HSE06": 4.0, "DD-r²SCAN": 4.0, "HISS": 4.4, "r²SCAN": 3.6}}, {"charge": 1, "net_spin_μB": 1, "structure_in_HSE06": "One Mo lies on a 4-fold site of Si, with 4 C at 1.97 to 2.01 Å.", "relaxation_energy_eV": {"HSE06": 0.33, "DD-r²SCAN": 0.34, "HISS": 0.38, "r²SCAN": 0.3}, "phonon_energy_meV": {"HSE06": 75, "DD-r²SCAN": 75, "HISS": 77, "r²SCAN": 73}, "Huang_Rhys_factor": {"HSE06": 4.0, "DD-r²SCAN": 4.0, "HISS": 4.5, "r²SCAN": 3.6}}], "electron_capture": {"reaction": "Mo_Si(+2) + e⁻ → Mo_Si(+1)", "centre": "attractive", "energy_released_eV": {"HSE06": 2.59, "DD-r²SCAN": 2.86, "HISS": 3.1, "r²SCAN": 2.29}, "barrier_rests_on_an_extended_curve_in": "HSE06, DD-r²SCAN, HISS and r²SCAN", "barrier_on_the_curves_eV": {"HSE06": "over 2.5", "DD-r²SCAN": "over 2.5", "HISS": "over 2.5", "r²SCAN": "over 2.5"}, "Marcus's_barrier_eV": {"HSE06": "over 2.5", "DD-r²SCAN": "over 2.5", "HISS": "over 2.5", "r²SCAN": "over 2.5"}, "emitted_light_eV": {"HSE06": 2.26, "DD-r²SCAN": 2.52, "HISS": 2.72, "r²SCAN": 1.98}, "its_width_at_0_K_eV": {"HSE06": 0.4, "DD-r²SCAN": 0.4, "HISS": 0.43, "r²SCAN": 0.38}, "absorbed_light_that_frees_the_carrier_eV": {"HSE06": 2.92, "DD-r²SCAN": 3.2, "HISS": 3.47, "r²SCAN": 2.58}, "doubts_on_the_cross_section": "In HSE06 the capture releases over three times its relaxation energy, where one vibration gives far too little, and other routes usually take over. An attractive centre often captures much faster through its hydrogen-like states.", "direct_multiphonon_cross_section_at_300_K_cm²": {"HSE06": "under 1e-24", "DD-r²SCAN": "under 1e-24", "HISS": "under 1e-24", "r²SCAN": "under 1e-24"}, "in_HSE06": {"coupling_eV_per_u½Å": 0.033, "coupling_taken_at": "Mo_Si(+1)", "Sommerfeld_factor_at_300_K": 19.0}}, "hole_capture": {"reaction": "Mo_Si(+1) + h⁺ → Mo_Si(+2)", "centre": "repulsive", "energy_released_eV": {"HSE06": 0.55, "DD-r²SCAN": 0.64, "HISS": 0.58, "r²SCAN": 0.32}, "barrier_on_the_curves_eV": {"HSE06": 0.04, "DD-r²SCAN": 0.07, "HISS": 0.03, "r²SCAN": 0.0}, "Marcus's_barrier_eV": {"HSE06": 0.03, "DD-r²SCAN": 0.07, "HISS": 0.03, "r²SCAN": 0.0}, "emitted_light_eV": {"HSE06": 0.22, "DD-r²SCAN": 0.31, "HISS": 0.21}, "absorbed_light_that_frees_the_carrier_eV": {"HSE06": 0.88, "DD-r²SCAN": 0.98, "HISS": 0.96, "r²SCAN": 0.62}, "direct_multiphonon_cross_section_at_300_K_cm²": {"HSE06": 2.9e-19, "DD-r²SCAN": 1.8e-19, "HISS": 3.2e-19, "r²SCAN": 4.3e-19}, "its_range_among_the_hybrids_in_decades": 0.2, "in_HSE06": {"coupling_eV_per_u½Å": 0.01, "coupling_taken_at": "Mo_Si(+2)", "Sommerfeld_factor_at_300_K": 0.0028, "coefficient_at_300_K_cm³_per_s": 2.7e-12, "cross_section_cm²": {"150 K": 4.9e-20, "450 K": 6.8e-19}, "its_activation_energy_near_300_K_eV": 0.06}}, "agreement_between_methods": {"the_level_lies": {"in the gap's lower half": "HSE06, DD-r²SCAN, HISS and r²SCAN"}, "the_lower_barrier_on_the_curves_is": {"the hole's": "HSE06, DD-r²SCAN, HISS and r²SCAN"}, "the_electron's_capture_is": {"inverted": "HSE06, DD-r²SCAN, HISS and r²SCAN"}, "the_hole's_capture_is": {"inverted": "HSE06, DD-r²SCAN, HISS and r²SCAN"}, "range_of_λ_among_the_hybrids_as_percent_of_its_mean": 12}, "atoms_in_HSE06": {"orbital_that_takes_the_carrier": "By Löwdin's projections at x = 0.5 and one k-point, which can make like atoms differ, it has 65% on Mo1 (mostly d), and 2% on the half of the atoms that is furthest from the defect.", "bonds_and_near_distances_that_change_most_Å_from_+2_to_+1": ["C4–Mo1 1.952 → 2.007", "Si2–C4 1.937 → 1.894", "C2–Mo1 1.944 → 1.986", "C3–Mo1 1.944 → 1.985", "Si1–C2 1.933 → 1.891", "C4–Si3 1.936 → 1.895"], "columns": "atom | place at x = 0, in Å from the defect's middle | move to x = 1, in Å | moments at x = 0 and 1, in μB | Bader charges likewise", "nearest_atoms": ["Mo1 | 0.00 0.00 0.00 | -0.01 0.01 -0.01 | 0.00 0.75 | 1.81 1.68", "C1 | -1.61 0.93 -0.58 | -0.04 0.02 0.01 | 0.00 0.01 | -2.30 -2.41", "C2 | 0.00 -1.85 -0.59 | 0.02 -0.03 -0.03 | 0.00 0.02 | -2.30 -2.42", "C3 | 1.60 0.93 -0.59 | 0.04 0.00 -0.03 | 0.00 0.02 | -2.30 -2.42", "C4 | 0.00 0.00 1.95 | -0.02 0.01 0.04 | 0.00 0.02 | -2.29 -2.43", "Si1 | 0.00 -1.80 -2.52 | 0.00 -0.01 0.01 | 0.00 0.02 | 2.85 2.86", "Si2 | 0.00 1.83 2.59 | 0.00 -0.02 0.00 | 0.00 0.02 | 2.84 2.85", "Si3 | -1.58 -0.92 2.59 | 0.02 0.01 0.00 | 0.00 0.01 | 2.84 2.85"]}, "curves_in_HSE06": {"columns": "x | Q in u½Å | the cell's energy in eV above its own minimum, of Mo_Si(+2) | of Mo_Si(+1). Brackets mark a point that the curve leaves out, as one charge's electrons are changing their state there or before it, and a dash one that wasn't obtained.", "points": ["-3.16 | -1.91 | 2.606 | –", "-2.34 | -1.41 | 1.406 | –", "-1.54 | -0.93 | 0.605 | –", "-0.75 | -0.46 | 0.143 | (0.691)", "0.00 | 0.00 | 0.000 | 0.245", "0.25 | 0.15 | 0.015 | 0.138", "0.50 | 0.30 | 0.061 | 0.061", "0.75 | 0.45 | 0.137 | 0.015", "1.00 | 0.60 | 0.243 | 0.000", "1.76 | 1.06 | 0.741 | 0.139", "2.57 | 1.55 | 1.566 | 0.599", "3.40 | 2.06 | 2.710 | 1.399", "4.28 | 2.59 | 4.221 | 2.599"]}, "host_crystal": {"primitive_cell_Å": ["3.0779 0.0000 0.0000", "-1.5390 2.6655 0.0000", "0.0000 0.0000 10.0772"], "supercell_matrix": [[0, 4, 0], [2, -1, -1], [-5, -2, 0]], "nearest_image_Å": 12.3, "means_over_directions_in_r²SCAN": {"optical_permittivity": 6.64, "static_permittivity": 10.0, "mean_longitudinal_optical_phonon_meV": 121}, "masses_of_one_band_and_valley_in_HSE06": {"electron": {"density_of_states": 0.35, "harmonic_mean": 0.34}, "hole": {"density_of_states": 1.6, "harmonic_mean": 0.68}}}, "run_times": ["HSE06 relaxation and search for lower electronic states in our DFT code, 3 runs (160 atoms): 26 to 29 s each on one H200.", "HSE06 in our DFT code: both charges' relaxations, the points of both curves, and the searches for lower electronic states (160 atoms): 195 s on one H200.", "HSE06 relaxation of the perfect supercell, and band edges in the primitive cell, in our DFT code (160 atoms): 12 s on one H200.", "HSE06 electron–phonon couplings with the band edges in our DFT code (160 atoms): 113 s on one H200.", "DD-r²SCAN in our DFT code: both charges' relaxations, the points of both curves, and the searches for lower electronic states (160 atoms): 256 s on one H200.", "DD-r²SCAN relaxation of the perfect supercell, and band edges in the primitive cell, in our DFT code (160 atoms): 13 s on one H200.", "HISS in our DFT code: both charges' relaxations, the points of both curves, and the searches for lower electronic states (160 atoms): 214 s on one H200.", "HISS relaxation of the perfect supercell, and band edges in the primitive cell, in our DFT code (160 atoms): 33 s on one H200.", "r²SCAN in our DFT code: both charges' relaxations, the points of both curves, and the searches for lower electronic states (160 atoms): 966 s on 32 vCPUs (Intel Xeon).", "r²SCAN relaxation of the perfect supercell, and band edges in the primitive cell, in our DFT code (160 atoms): 23 s on 32 vCPUs (AMD EPYC)."]}